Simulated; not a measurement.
{"formula": "Hf2NiC", "space_group": "Cmcm", "property": "Bader charges", "method": {"name": "r²SCAN, with Bader's analysis of the density", "program": "our DFT code", "known_error": "In our tests on over 100 crystals, our DFT code's and VASP's mean charges of an element differed by 0.01 e in the median, and by about 0.3 e at most, in perchlorates, where our DFT code's match a calculation with all the electrons."}, "notes": ["Sites are numbered by element in the order of the structure's list, and are given only where an element's atoms differ by 0.05 e or more.", "A Bader charge is not an oxidation state: in a salt it's usually smaller, and in an alloy it also counts how the atoms share the space.", "Our own script averages the atoms' charges, and gives any maximum of the density on a bond between two like atoms of a non-metal or metalloid to those atoms.", "Electrons between the atoms, as in an electride, count as an atom's unless the density has a maximum there.", "The values leave out spin–orbit coupling."], "values": {"mean_charges_e": {"Hf": 1.76, "Ni": -1.34, "C": -2.18}, "charges_of_unlike_sites_e": {"Hf1": 1.57, "Hf2": 1.95}, "mean_basin_volumes_Å3": {"Hf": 12.9, "Ni": 17.0, "C": 14.7}}, "structure": {"cell": {"a": 3.344, "b": 20.292, "c": 3.391}, "sites": [["Hf", "4c", 0, 0.0828, 0.25], ["Hf", "4c", 0, 0.304, 0.25], ["Ni", "4c", 0, 0.4584, 0.25], ["C", "4c", 0, 0.1929, 0.25]], "relaxed_in": "r²SCAN", "starting_structure": "a calculated one from the Alexandria database"}, "ground_state": {"method": "r²SCAN", "program": "our DFT code", "energy_above_hull_meV_per_atom": 46, "magnetic_order": "none"}, "run_times": {"this_property": ["Our DFT code, r²SCAN single point with Bader charges (8 atoms, 810 k-points): 64 s on 4 vCPUs (AMD EPYC)."]}}